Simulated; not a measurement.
{"fragment": "cyclo[CH2CHCHCHCHCH]", "formula": "C6H7", "face": "tetragonal MoSi₂(110)", "about": "Part of a network of reactions for the thermal atomic layer deposition of MoSi2 on itself. The slab was cut from the crystal at rev-vdW-DF2's lattice (a = 3.215, c = 7.867 Å), and is 6.8 Å thick, with its lowest 50% of atoms held and Mo and Si outermost. In rev-vdW-DF2 its surface energy is 8% above that of the lowest face that was tried, (112), at chemical potentials midway between those of the film's equilibria with its two neighbouring solids. In rev-vdW-DF2's tests of this slab with Cl, CO and an adatom, a finer k-mesh than the energies' moved an energy of adsorption by up to 0.005 eV (0.2%), a wider cell (where the site was the same) by 0.007 eV (0.3%), and more held layers by 0.04 eV (2.1%), where the percentages are of those energies' mean size. The film is taken to be this form of the crystal, though it may grow in another, or be amorphous.", "method": "Plane-wave PAW DFT. rev-vdW-DF2 made the structures and vibrations, from starts that learned potentials proposed, and r²SCAN+rVV10, optB88-vdW and RPBE are single points on those structures. optB88-vdW is close kin to rev-vdW-DF2, so their agreement shows little, and RPBE has no dispersion, so it binds large fragments too weakly. A star marks what is adsorbed. Each fragment is alone in its cell on a clean face, where a film that grows is crowded and rough. Energies are electronic, with no zero-point energy unless they say so. The slab is Mo28Si56, with its lowest 42 atoms held, in a cell of 1.25 nm² by 25 Å, with a dipole correction. Its k-mesh is 2×2 shifted for structures and 3×3 for energies, which are extrapolated from a Gaussian smearing of 0.2 eV. Each energy had a search for lower electronic states. rev-vdW-DF2's also tested for a magnet, and the other methods have spin only where it found one. Free molecules and solids were relaxed in rev-vdW-DF2 too, in cells and meshes of their own, and each method has one cutoff for them and the slab. Atoms count as bonded within 1.22 times the sum of their covalent radii plus 0.1 Å, and hollows of different stacking aren't told apart. Wavenumbers are with the slab held still, so by the reduced mass the stretch of a bond to one of its atoms is too low, by up to about half where that atom is much the lighter.", "search": "The learned potential PET-MAD relaxed 112 starts, which were made by docking it at random sites. It then tried 96 changes to the lowest. Another learned potential relaxed 144 more starts. DFT relaxed 5 of the proposed structures.", "known_errors": ["Against 9 binding energies of H, O and small molecules on Ru, Rh and Ir, derived from measurements, the mean absolute error was 0.33 eV (29% of the mean size) in rev-vdW-DF2, 0.49 (43%) in r²SCAN+rVV10, 0.33 (29%) in optB88-vdW and 0.29 (25%) in RPBE. In rev-vdW-DF2, all of them were too strong. RPBE's error is mostly that of NH₃ and two alkanes, which it binds too weakly or not at all. In rev-vdW-DF2, 7 differences between them of over 0.2 eV (0.61 on average) were 25% off, and 100% had the right sign. So rev-vdW-DF2 missed our pass mark (0.2 eV and 25%, with differences under 50% off and 85% right in sign). Trends between faces are barely tested. No measured case had a halogen, a precursor or a large ligand, or was on Mo or a compound.", "A random 75 early fragments were searched again, about three times as hard and from another seed. In rev-vdW-DF2 that found a state over 0.1 eV lower (3% of a mean formation energy) in 6 of them, by at most 0.8 eV. The larger ones among them had had about 50 to 65 starts on PET-MAD, where later ones have 112."], "first_starts_that_became_something_else_on_PET-MAD": {"[CH]1[CH][CH]2[CH][CH]2[CH2]1*": 3, "cyclo[CCHCHCH2CHCH]* + H*": 1}, "formation_energy_eV": {"reaction": "6 CH4(g) → cyclo[CH2CHCHCHCHCH]* + 8.5 H2(g)", "rev-vdW-DF2": 5.19, "r²SCAN+rVV10": 6.0, "optB88-vdW": 5.24, "RPBE": 7.43, "range": "2.24 eV, 38% of their mean size (0.81 eV without RPBE)", "signs": "agree"}, "in_rev-vdW-DF2": {"bonded": "C to 1 Mo (×3); C to 1 Si (×2)", "bonds_to_the_slab_Å": {"C1–Mo(s)": [2.32], "C3–Mo(s)": [2.46], "C5–Si(s)": [1.98], "C10–Si(s)": [1.98], "C12–Mo(s)": [2.46]}, "own_bonds_Å": {"C1–C3": 1.41, "C3–C5": 1.5, "C5–C7": 1.52, "C7–C10": 1.52, "C1–C12": 1.41, "C10–C12": 1.5}, "bader_charge_e": -1.38, "bader_charges_e": {"C1": -0.13, "C3": -0.18, "C5": -0.52, "C7": 0.05, "C10": -0.52, "C12": -0.18}, "work_function_eV": {"clean": 4.45, "with_it": 3.97}, "d_band_centre_of_the_bonded_atoms_when_clean_eV": -0.11, "largest_move_of_a_slab_atom_Å": 0.29, "poses_and_their_eV_above_it_on_the_structures_mesh": [["C to 1 Mo (×3); C to 1 Si (×2)", 0.0], ["C to 1 Mo (×3); C to 1 Si (×2)", 0.09], ["C to 1 Mo (×2); C to 1 Si", 0.12], ["C to 1 Mo (×2); C to 1 Mo and 1 Si; C to 1 Si (×2)", 0.16], ["C to 1 Mo; C to 1 Mo and 1 Si (×2); H to 1 Mo", 0.29]], "structure_Å": "C1 0.00 0.00 2.43; H2 -0.20 -1.01 2.78; C3 -1.07 0.89 2.16; H4 -2.07 0.55 2.43; C5 -0.80 2.37 2.11; H6 -1.64 2.93 2.56; C7 0.52 2.71 2.77; H8 0.48 2.47 3.85; H9 0.73 3.80 2.68; C10 1.63 1.90 2.10; H11 2.62 2.11 2.55; C12 1.32 0.43 2.16; H13 2.13 -0.26 2.43; Mo(s) 0.02 0.07 0.11; Si(s) -0.83 2.91 0.21; Si(s) 1.85 2.39 0.20"}, "run_times": ["a search for a fragment's poses with the learned potential PET-MAD (97 atoms): 659 s on 16 vCPUs (AMD EPYC).", "relaxations with a learned potential, and not DFT (97 atoms): 12 s on one shared H100.", "rev-vdW-DF2 relaxation of a slab, 6 runs (84 to 97 atoms): 23 to 589 s each on 16 vCPUs (AMD EPYC, Intel Xeon).", "rev-vdW-DF2 single point on a slab, with a search for lower electronic states, 3 runs (84 to 97 atoms): 23 to 313 s each on 16 vCPUs (AMD EPYC).", "r²SCAN+rVV10 single point on a slab, with a search for lower electronic states, 2 runs (84 to 97 atoms): 89 to 220 s each on 16 vCPUs (AMD EPYC, Intel Xeon).", "optB88-vdW single point on a slab, with a search for lower electronic states, 2 runs (84 to 97 atoms): 34 to 51 s each on 16 vCPUs (AMD EPYC).", "RPBE single point on a slab, with a search for lower electronic states, 2 runs (84 to 97 atoms): 37 to 61 s each on 16 vCPUs (AMD EPYC).", "rev-vdW-DF2 force constants of an adsorbate by finite differences in the DFT code, 3 runs (97 atoms): 401 to 695 s each on 16 vCPUs (AMD EPYC, Intel Xeon)."]}